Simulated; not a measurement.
{"guest": "Ge", "face": "CoSi₂(111)", "about": "Ge in place of Si, from the face inwards. That bears on whether it gathers at the face of a growing film of CoSi2, or is buried in it. The face was cut from the crystal with a = 5.35 Å, with Si outermost. ", "method": "Plane-wave PAW DFT in VASP 6.6.1, with its usual datasets at 450 eV. rev-vdW-DF2 made the structures, from the proposals of the learned potential PET-MAD. RPBE, BEEF-vdW and r²SCAN+rVV10 are single points on those, with all lengths scaled to each one's own lattice. The face is an ideal one, in a small cell with no other defect, and energies are electronic unless they say otherwise. The slab is Co16Si32, 10.7 Å thick with its lowest 12 atoms held, in a cell of 0.50 nm² by 24.3 Å. Its k-mesh is 3×3 for structures and 5×5 for energies, which are extrapolated from a Gaussian smearing of 0.2 eV, and have a dipole correction. The slab's runs have no spin, and each state was tested for a magnet from one start in rev-vdW-DF2. Against rev-vdW-DF2's, lengths are +0.7% in RPBE, +0.2% in BEEF-vdW, -0.7% in r²SCAN+rVV10. The guest is counted from solid Ge, and the atom that it replaces from solid Si, which needn't be in equilibrium with this compound.", "search": "One Si atom was replaced in each of 4 of its planes. At each site, PET-MAD relaxed 32 starts up to 1.5 Å off the site, and DFT the lowest one or two that stayed within 2.4 Å of it and left the other atoms on theirs. Any structure in which whole planes of the film had slid was set aside, even if lower, since these values are for the unfaulted film. The guest may be lower between the atoms, on top of the face, or where a neighbour has filled the site, none of which is sought here, and nor is any barrier.", "known_errors": ["Our check against measurements, mostly quoted ones, had only lone atoms in pure metals, with no halogen and only two on a lattice site. It added the interstitials' zero-point energies. For the deepest H's energy against the enthalpy of solution in the bulk, in 14 cases (H), rev-vdW-DF2 was off by a mean 0.11 eV (24% of their mean size), and by 21% in the changes between them, which met our mark. The first figure is 42% in RPBE, 52% in BEEF-vdW and 23% in r²SCAN+rVV10. For the face's state against the deepest, beside the enthalpy of segregation, in 15 cases (C, S, Si and H), rev-vdW-DF2 was off by a mean 0.29 eV (23% of their mean size), and by 56% in the changes between them, which missed our mark. The first figure is 25% in RPBE, 25% in BEEF-vdW and 30% in r²SCAN+rVV10. Those on a lattice site were off by 0.70 eV (50%) and 0.75 eV (79%), against measurements that we had marked beforehand as weak.", "In random samples, the differences between a case's states and tops moved by a mean 0.01 eV (1% of their mean size) and at most 0.10 eV, in 174 cases, with two more k-points each way in rev-vdW-DF2. Lone atoms' formation energies then moved by a mean 0.01 eV (1% of their mean size) and at most 0.14 eV, in 171 cases. The Bader charges' grid wasn't tested.", "Our DFT code, a second code with its own datasets, differed on the energies between states and tops by a mean 0.02 eV (1% of their mean size) and at most 0.14 eV, in 122 cases, and in r²SCAN+rVV10 by a mean 0.02 eV (1% of their mean size) and at most 0.15 eV, in 122 cases. It didn't repeat the formation energies.", "On lattice sites, a larger slab moved those differences in rev-vdW-DF2 by a mean 0.11 eV (13% of their mean size) and at most 0.53 eV, in 18 cases, and the formation energies by a mean 0.09 eV (5% of their mean size) and at most 0.59 eV, in 20 cases.", "Between the atoms, a larger slab moved those differences in rev-vdW-DF2 by a mean 0.08 eV (4% of their mean size) and at most 0.37 eV, in 9 cases, and the formation energies by a mean 0.05 eV (4% of their mean size) and at most 0.20 eV, in 9 cases.", "With three times the starts, on the same potential, 1 of 119 states and 1 of 15 tops were new or over 0.05 eV lower."], "sites": [{"site_under_the_outermost_atoms_Å": 0.0, "the_guest_lies": "in the site", "formation_energy_eV": {"rev-vdW-DF2": -0.02, "RPBE": 0.01, "BEEF-vdW": -0.05, "r²SCAN+rVV10": 0.05, "range": "0.10 eV, of values near zero", "signs": "differ"}, "energy_over_that_at_6.1_Å_eV": {"rev-vdW-DF2": -0.71, "RPBE": -0.72, "BEEF-vdW": -0.79, "r²SCAN+rVV10": -0.68, "range": "0.11 eV, 15% of their mean size", "signs": "agree"}, "in_rev-vdW-DF2": {"move_off_the_site_Å": 0.23, "height_over_the_clean_face's_outermost_atoms_Å": 0.23, "nearest_neighbours_Å": {"Co": [2.38, 2.38, 2.38], "Si": [2.76, 2.76, 2.76]}, "bader_charge_e": 0.2, "largest_move_of_a_film_atom_Å": 0.02, "it_and_its_neighbours_Å": "Ge 0.00 0.00 0.23; Co 1.90 1.10 -0.68; Co 0.00 -2.20 -0.68; Co -1.90 1.10 -0.68; Si 0.00 2.18 -1.46; Si -1.89 -1.09 -1.46; Si 1.89 -1.09 -1.46"}}, {"site_under_the_outermost_atoms_Å": 1.5, "the_guest_lies": "in the site", "formation_energy_eV": {"rev-vdW-DF2": 0.71, "RPBE": 0.77, "BEEF-vdW": 0.77, "r²SCAN+rVV10": 0.77, "range": "0.06 eV, 8% of their mean size", "signs": "agree"}, "energy_over_that_at_6.1_Å_eV": {"rev-vdW-DF2": 0.01, "RPBE": 0.04, "BEEF-vdW": 0.02, "r²SCAN+rVV10": 0.04, "range": "0.03 eV, of values near zero", "signs": "too near zero to tell"}, "in_rev-vdW-DF2": {"move_off_the_site_Å": 0.01, "height_over_the_clean_face's_outermost_atoms_Å": -1.45, "nearest_neighbours_Å": {"Co": [2.35, 2.35, 2.35, 2.36], "Si": [2.68, 2.68, 2.68, 2.68, 2.68, 2.68]}, "bader_charge_e": 0.21, "largest_move_of_a_film_atom_Å": 0.06, "it_and_its_neighbours_Å": "Ge 0.00 0.00 -1.45; Co 0.00 2.21 -0.65; Co 1.91 -1.10 -0.65; Co -1.91 -1.10 -0.65; Co 0.00 0.00 -3.82; Si 1.92 1.11 0.05; Si -1.92 1.11 0.05; Si 0.00 -2.21 0.05; Si 1.91 -1.10 -2.99; Si -1.91 -1.10 -2.99; Si 0.00 2.20 -2.99"}}, {"site_under_the_outermost_atoms_Å": 4.5, "the_guest_lies": "in the site", "formation_energy_eV": {"rev-vdW-DF2": 0.7, "RPBE": 0.74, "BEEF-vdW": 0.75, "r²SCAN+rVV10": 0.73, "range": "0.05 eV, 7% of their mean size", "signs": "agree"}, "energy_over_that_at_6.1_Å_eV": {"rev-vdW-DF2": 0.0, "RPBE": 0.0, "BEEF-vdW": 0.0, "r²SCAN+rVV10": 0.0, "range": "0.00 eV, of values near zero", "signs": "too near zero to tell"}, "in_rev-vdW-DF2": {"move_off_the_site_Å": 0.02, "height_over_the_clean_face's_outermost_atoms_Å": -4.52, "nearest_neighbours_Å": {"Co": [2.34, 2.34, 2.34, 2.35], "Si": [2.71, 2.71, 2.71, 2.71, 2.71, 2.71]}, "bader_charge_e": 0.21, "largest_move_of_a_film_atom_Å": 0.04, "it_and_its_neighbours_Å": "Ge 0.00 0.00 -4.52; Co -1.92 -1.11 -3.75; Co 1.92 -1.11 -3.75; Co 0.00 2.21 -3.75; Co 0.00 0.00 -6.87; Si -1.91 1.10 -2.95; Si 1.91 1.10 -2.95; Si -1.91 -1.10 -6.09; Si 1.91 -1.10 -6.09; Si 0.00 -2.21 -2.95; Si 0.00 2.20 -6.09"}}, {"site_under_the_outermost_atoms_Å": 6.1, "the_guest_lies": "in the site", "formation_energy_eV": {"rev-vdW-DF2": 0.69, "RPBE": 0.73, "BEEF-vdW": 0.75, "r²SCAN+rVV10": 0.72, "range": "0.06 eV, 8% of their mean size", "signs": "agree"}, "in_rev-vdW-DF2": {"move_off_the_site_Å": 0.02, "height_over_the_clean_face's_outermost_atoms_Å": -6.08, "nearest_neighbours_Å": {"Co": [2.34, 2.34, 2.34, 2.35], "Si": [2.71, 2.71, 2.71, 2.71, 2.71, 2.71]}, "bader_charge_e": 0.21, "largest_move_of_a_film_atom_Å": 0.05, "it_and_its_neighbours_Å": "Ge 0.00 0.00 -6.08; Co 0.00 -2.21 -6.85; Co 1.92 1.11 -6.85; Co -1.92 1.11 -6.85; Co 0.00 0.00 -3.72; Si -1.91 1.10 -4.50; Si 1.91 1.10 -4.50; Si 0.00 -2.20 -4.50; Si 1.91 -1.10 -7.66; Si -1.91 -1.10 -7.66; Si 0.00 2.21 -7.66"}}], "run_times": ["rev-vdW-DF2 single points on a crystal at several volumes in VASP, 3 runs (2 to 3 atoms): 390 to 756 s each on 16 vCPUs (AMD EPYC).", "RPBE single points on a crystal at several volumes in VASP, 3 runs (2 to 3 atoms): 23 to 40 s each on 16 vCPUs (AMD EPYC).", "BEEF-vdW single points on a crystal at several volumes in VASP, 3 runs (2 to 3 atoms): 395 to 445 s each on 16 vCPUs (AMD EPYC).", "r²SCAN+rVV10 single points on a crystal at several volumes in VASP, 3 runs (2 to 3 atoms): 148 to 367 s each on 16 vCPUs (AMD EPYC).", "a search with the learned potential PET-MAD, 5 runs (48 atoms): 29 to 60 s each on 16 vCPUs (AMD EPYC, Intel Xeon).", "rev-vdW-DF2 relaxation of a slab in VASP, with the learned potential PET-MAD choosing the steps, 6 runs (48 atoms): 278 to 413 s each on 16 vCPUs (AMD EPYC, Intel Xeon).", "rev-vdW-DF2 single point on a slab in VASP, with Bader's charges by critic2, 5 runs (48 atoms): 335 to 617 s each on 16 vCPUs (AMD EPYC).", "RPBE, BEEF-vdW and r²SCAN+rVV10 single points on a slab in VASP, 5 runs (48 atoms): 1,640 to 2,718 s each on 16 vCPUs (AMD EPYC, Intel Xeon).", "rev-vdW-DF2 test for spin in VASP, 5 runs (48 atoms): 454 to 893 s each on 16 vCPUs (AMD EPYC, Intel Xeon)."]}